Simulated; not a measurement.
{"series": "Reduction of W(V) with 1 × L, at a net charge of −1, to W(IV), with a proton for each electron", "what_changes": "the ligand L", "about": "These values are gathered from the members' own records, and the series may have further members that aren't given here. A pair of members is compared in the methods that have both. The methods disagree on it if two put it in opposite orders, each by more than any stated margin, and it's otherwise too close to tell if one is within that margin. Signs are counted likewise. A percentage is null where the mean size is within the margin. Agreement between methods doesn't show that they're right.", "quantities": [{"quantity": "standard potential against the hydrogen electrode, in V, with 12 outer waters", "methods_and_checks": ["Single points in def2-TZVPD and SMD water, with any CCSD(T) in a local approximation (DLPNO) and near its basis limit, on B3LYP-D4's structures and vibrations of the lowest forms that a learned potential proposed, at 25 °C. Any CCSD(T) has ωB97M-V's outer waters. All methods share their arrangements, which scatter by about 6 kJ/mol a solute, so small differences between members may be chance. Against 76 potentials that were measured, or follow from measured constants, ωB97M-V's values with 12 outer waters were 0.20 V off on average (34% of their mean size), with a mean error of +0.12. The other methods' average misses were: PBE0-D3(BJ) 0.19, r²SCAN-D4 0.31, CCSD(T) 0.08 (on 12). Between like-charged cases that differ only in the ion or the ligand, the 104 changes were off by 35% of their measured mean size, and 96% of the 83 of 0.2 V or more had the right sign. Within one oxidation state, the 46 changes were off by 14% of their measured mean size, and 100% of the 35 of 0.2 V or more had the right sign. The check of ωB97M-V, whose marks were 0.3 V, 50% and 85%, was passed."], "members": [{"member": "chloride", "note": "[WOCl(OH)₃(H₂O)]⁻ + H⁺ + e⁻ ⇌ [WCl(OH)₄(H₂O)]⁻.", "ωB97M-V": -0.69, "PBE0-D3(BJ)": -0.74, "r²SCAN-D4": -0.95}, {"member": "fluoride", "note": "[WOF(OH)₃]⁻ + H₂O + H⁺ + e⁻ ⇌ [WF(OH)₄(H₂O)]⁻.", "ωB97M-V": -0.84, "PBE0-D3(BJ)": -1.01, "r²SCAN-D4": -1.14}], "agreement": {"margin": 0.05, "all methods": {"on_each_member's_sign": {"agree": 2, "disagree": 0}, "on_each_pair's_order": {"agree": 1, "disagree": 0}}, "PBE0-D3(BJ) against ωB97M-V": {"on_each_member's_sign": {"agree": 2, "disagree": 0}, "on_each_pair's_order": {"agree": 1, "disagree": 0}, "mean_difference": -0.11, "mean_absolute_difference_as_percent_of_the_mean_size": 14.4, "mean_absolute_difference_in_changes_between_members_as_percent_of_their_mean_size": 80.0}, "r²SCAN-D4 against ωB97M-V": {"on_each_member's_sign": {"agree": 2, "disagree": 0}, "on_each_pair's_order": {"agree": 1, "disagree": 0}, "mean_difference": -0.28, "mean_absolute_difference_as_percent_of_the_mean_size": 36.6, "mean_absolute_difference_in_changes_between_members_as_percent_of_their_mean_size": 26.7}}}, {"quantity": "standard potential against the hydrogen electrode, in V, with no outer waters", "methods_and_checks": ["Single points in def2-TZVPD and SMD water, with any CCSD(T) in a local approximation (DLPNO) and near its basis limit, on B3LYP-D4's structures and vibrations of the lowest forms that a learned potential proposed, at 25 °C. Each species' form was chosen by ωB97M-V, allowing for outer waters, and so needn't be its lowest without them, or in another method. Against 76 potentials that were measured, or follow from measured constants, ωB97M-V's values with no outer waters were 0.47 V off on average (83% of their mean size), with a mean error of +0.43. The other methods' average misses were: PBE0-D3(BJ) 0.36, r²SCAN-D4 0.27, LC-ωPBE-D3(BJ) 0.44, CCSD(T) 0.29 (on 12). Between like-charged cases that differ only in the ion or the ligand, the 104 changes were off by 29% of their measured mean size, and 99% of the 83 of 0.2 V or more had the right sign. Within one oxidation state, the 46 changes were off by 18% of their measured mean size, and 100% of the 35 of 0.2 V or more had the right sign. The check of ωB97M-V, whose marks were 0.3 V, 50% and 85%, was missed."], "members": [{"member": "chloride", "note": "[WOCl(OH)₃(H₂O)]⁻ + H⁺ + e⁻ ⇌ [WCl(OH)₄(H₂O)]⁻.", "ωB97M-V": -0.84, "PBE0-D3(BJ)": -0.92, "r²SCAN-D4": -1.13, "LC-ωPBE-D3(BJ)": -0.79}, {"member": "fluoride", "note": "[WOF(OH)₃]⁻ + H₂O + H⁺ + e⁻ ⇌ [WF(OH)₄(H₂O)]⁻.", "ωB97M-V": -1.18, "PBE0-D3(BJ)": -1.32, "r²SCAN-D4": -1.48, "LC-ωPBE-D3(BJ)": -1.16}], "agreement": {"margin": 0.05, "all methods": {"on_each_member's_sign": {"agree": 2, "disagree": 0}, "on_each_pair's_order": {"agree": 1, "disagree": 0}}, "PBE0-D3(BJ) against ωB97M-V": {"on_each_member's_sign": {"agree": 2, "disagree": 0}, "on_each_pair's_order": {"agree": 1, "disagree": 0}, "mean_difference": -0.11, "mean_absolute_difference_as_percent_of_the_mean_size": 10.9, "mean_absolute_difference_in_changes_between_members_as_percent_of_their_mean_size": 17.6}, "r²SCAN-D4 against ωB97M-V": {"on_each_member's_sign": {"agree": 2, "disagree": 0}, "on_each_pair's_order": {"agree": 1, "disagree": 0}, "mean_difference": -0.295, "mean_absolute_difference_as_percent_of_the_mean_size": 29.2, "mean_absolute_difference_in_changes_between_members_as_percent_of_their_mean_size": 2.9}, "LC-ωPBE-D3(BJ) against ωB97M-V": {"on_each_member's_sign": {"agree": 2, "disagree": 0}, "on_each_pair's_order": {"agree": 1, "disagree": 0}, "mean_difference": 0.035, "mean_absolute_difference_as_percent_of_the_mean_size": 3.5, "mean_absolute_difference_in_changes_between_members_as_percent_of_their_mean_size": 8.8}}}]}